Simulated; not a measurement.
{"formula": "ScVO4", "space_group": "I4_1/a", "property": "point defect", "of": {"defect": "N on O's site"}, "method": {"name": "r²SCAN supercell at one k-point, searched from several starting structures in PBEsol, relaxed in VASP, given its energies by single points in our DFT code, corrected for its size, and set against HSE06's band edges", "program": "VASP 6.6.1 for the supercells' structures, with our DFT code for their energies, our DFT code for the band edges and the permittivity, and pydefect 0.10.1 for the correction", "known_error": "Twenty-four acceptors' levels were 0.26 eV from measured ones on average, and mostly too deep; formation energies were 0.5 eV off for Schottky and Frenkel pairs, nearly all in halides, and a like calculation of neutral oxygen vacancies was 0.8 eV off. All those tests but the oxygen vacancies' had VASP's energies for the supercells, and not our DFT code's. The cells weren't relaxed again in our DFT code, which would usually change the energies only slightly. A capture's relaxation and emission peak are more sensitive to that."}, "notes": ["Charges from +3 to −1 were calculated, in a supercell of 96 atoms whose images lie 9.7 Å apart. There, at one mean-value k-point, away from Γ, VASP relaxed 14 defect structures with PBEsol, and then, with r²SCAN, the best at each charge that the defect held. A relaxation stops, often at its first step in the second functional, once it is predicted to gain under 4 meV more in the first or 8 meV in the second, and that gain is counted. One that runs out of steps may have up to 50 meV left. The size correction (after Kumagai and Oba) uses a static permittivity of 16 to 25 by axis.", "No charge more positive than +3 was calculated, though it may reach one, so a level may be missing, and the formation energy too high. Only the nearest neighbours are listed, so longer bonds may be left out. In such a compound of V, HSE06's gap may be too wide as well as too narrow, and the levels' depths err with it. The edges' error also passes into the formation energies of charged states, and of those with a shallow or localised carrier.", "The remaining notes are on the crystal's structure and ground state.", "In our tests on thirteen oxides of pentavalent V, the gap in r²SCAN was from 13% narrower than the measured one to 30% wider, and more often wider."], "structure": {"origin_choice": 2, "cell": {"a": 4.851, "c": 10.621}, "sites": [["Sc", "4a", 0, 0.25, 0.125], ["V", "4b", 0, 0.25, 0.625], ["O", "16f", 0.1617, 0.0111, 0.2928]], "relaxed_in": "r²SCAN", "starting_structure": "a calculated one from the Open Quantum Materials Database"}, "values": {"host_band_gap_eV": 3.98, "stable_charges": [3, 1, -1], "further_charges_may_be_stable": true, "transition_levels": [{"charges": "+3/+1", "above_valence_band_eV": 1.78, "below_conduction_band_eV": 2.2}, {"charges": "+1/-1", "above_valence_band_eV": 1.94, "below_conduction_band_eV": 2.04}], "formation_energy_with_fermi_level_at_valence_band_top_eV": {"+3": null, "+2": null, "+1": null, "0": 3.77, "-1": 5.6}, "formation_energy_with_fermi_level_in_mid_gap_eV": null, "growth_for_these_energies": {"favours_the_defect": "most", "chemical_potentials_from_elements_at_0_K_eV": {"N": -1.03, "O": -2.24}, "in_equilibrium_with": ["N₂ gas at 1000 K and 1 bar", "solid Sc₂O₃ from the Materials Project", "solid V₅O₉"]}, "capture_of_a_carrier": {"charge_before": 0, "captures": "electron", "zero_phonon_line_eV": 2.15, "relaxation_energy_eV": 0.91, "mean_phonon_energy_meV": 72, "huang_rhys_factor": 12.5, "classical_barrier_to_nonradiative_capture_eV": 0.42, "emission_peak_if_radiative_eV": 1.24, "emission_width_at_300_K_eV": 0.64}}, "ground_state": {"method": "r²SCAN", "program": "our DFT code", "energy_above_hull_meV_per_atom": 24, "magnetic_order": "none"}, "notes_on_the_results": {"notes": ["Aligned by the mean electrostatic potential, HSE06's valence-band top lies 0.66 eV below r²SCAN's, and its conduction-band bottom 0.58 eV above r²SCAN's, whose gap is 2.74 eV with the supercell's settings. Unless it is said below, a deep level stays put while those edges move, so its depth changes by that edge's shift.", "The formation energies and levels are from single points in our DFT code with r²SCAN, at the same k-point, on the structures that VASP relaxed: the perfect cell's and the defect's at charges of +3, +2, +1, 0 and −1, and also as the trapped hole distorts it. The elements' energies are our DFT code's too, as the chemical potentials are. The structures, the spins, the orbitals that decide which states count and the relaxation that follows a capture are VASP's. So are r²SCAN's own gap and band edges above, and the energy by which the perfect crystal traps a carrier, which therefore compares only roughly with the energies here.", "The level (+3/+1) takes more than one electron at once, but a charge between may be stable, so a negative U isn't shown. The level (+1/−1) takes more than one electron at once (negative U), and there the charge 0 lies 0.10 eV higher.", "At a charge of −1, it has 1 V at 1.69 Å and 2 Sc at 2.20 to 2.23 Å, where O had 1 V at 1.73 Å and 2 Sc at 2.19 to 2.27 Å. At a charge of +1, it has 1 O at 1.41 Å, 1 V at 1.87 Å and 2 Sc at 2.26 to 2.30 Å, where O had 1 V at 1.73 Å and 2 Sc at 2.19 to 2.27 Å, and lies 0.3 Å off the site, and one O atom has moved 1.0 Å towards the defect's site. At a charge of +3, it has 2 O at 1.40 Å, where O had 1 V at 1.73 Å and 2 Sc at 2.19 to 2.27 Å (of which 2 Sc are now 2.59 to 3.25 Å away and 1 V is now 1.94 Å away), and lies 1.1 Å off the site.", "At a charge of 0 the defect can capture an electron from the conduction-band bottom, which frees 2.15 eV. The atoms then move, by 1.8 amu^½ Å in mass-weighted distance, and give 0.91 eV to phonons, so the emission peaks at 1.24 eV. Of that relaxation, 0.26 eV is the correction for the cell's size, mostly for the ions' polarisation beyond it. The motion and its forces are only those within the cell. By the forces that set off that motion, the phonons' mean energy is 72 meV, and so the Huang–Rhys factor is 13. That makes the band 0.60 eV wide at half its height in the cold, and 0.64 eV at 300 K. The two states' parabolas cross 0.42 eV up, which is the classical barrier to capture without light. Any error in HSE06's gap passes into these energies. This capture is at the level (0/−1), 1.83 eV above the valence-band top and 2.15 eV below the conduction-band bottom. That isn't among the levels above, since the state at a charge of 0 misses being stable by 0.10 eV where it comes nearest. In that state, with one unpaired electron and 58% of the atoms' spin on one N, it has 1 V at 1.80 Å and 2 Sc at 2.26 Å, where O had 1 V at 1.73 Å and 2 Sc at 2.19 to 2.27 Å. Stiff modes rule the phonons' mean energy, so the Huang–Rhys factor is a lower bound. The electron is taken from its band's edge, though by this method it first traps itself in this crystal, by 0.53 eV, which would lower the zero-phonon line by as much. In our tests in GaN, this method's emission peaks were 0.15 to 0.9 eV too low.", "N₂ and O₂ are taken as no richer than at 1000 K and 1 bar, and all else is at 0 K. With the Fermi level near enough to the valence-band top its energy is below zero, so it would form until it had pushed the Fermi level back.", "With two or more holes, this defect may have a lower structure than the search found, since the atoms around it can then bond or move in more ways than were tried. So the values that this is likeliest to change aren't given, and the others are for the structures that were found.", "The remaining notes are on the crystal's structure and ground state.", "The crystal lies 24 meV per atom above another structure of this formula, a measured one (COD 4501809) in space group I4_1/amd."]}, "run_times": {"this_property": ["Our DFT code, r²SCAN single point, 8 runs: from 4 s (12 atoms, 75 k-points) to 59 s (96 atoms, 1 k-point, spin-polarised) on 4 vCPUs, summing to 5.0 min.", "Our DFT code, HSE06 single point with band energies (12 atoms, 75 k-points, bands at 1 k-point): 24 s on 16 vCPUs (AMD EPYC).", "Our DFT code, r²SCAN single point with band energies, 2 runs (12 atoms, 147 k-points): 5 s (bands at 18 k-points) and 6 s (bands at 4 k-points) on 4 vCPUs.", "Our DFT code, r²SCAN DFPT Γ-point phonons, permittivity and Born charges with their ground state (12 atoms, 128 k-points, further k-points of its own for the field's response): 15 s on 16 vCPUs (AMD EPYC).", "pydefect, finite-size charge corrections, 23 runs: 2 to 4 s each on 4 vCPUs (AMD EPYC), summing to 71 s.", "Its runs, timed or not, include those on the perfect crystal, and any on an element, but not those behind its hull of competing phases."]}}